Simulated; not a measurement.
{"formula": "Cr3NiSb4", "space_group": "P-3m1", "property": "electric field gradients and quadrupole couplings", "method": {"name": "r²SCAN", "program": "our DFT code", "known_error": "In our tests on 74 crystals, none a known magnet or with a U, 83 quadrupole couplings lay typically 10% from the measured ones, but small ones can be far off, and in four salts with nearly degenerate d orbitals Fe's Mössbauer splittings were mostly 1.6 to 3 times too large."}, "notes": ["The gradients are for atoms at rest. Vzz is the tensor's principal value of largest size. A coupling is the size of eQVzz/h, for the isotope's tabulated quadrupole moment Q (Stone, IAEA, INDC(NDS)-0833, 2021). A site's number counts its element's sites in the structure's order.", "Spin–orbit coupling is left out, which can move the gradients at and beside Sb. In our tests it moved some heavy elements' by next to nothing, and Bi's in Bi₂Se₃ by over half.", "The gradient at Ni is less sure than the known error says. In our repeats of gradients over 0.3 × 10²¹ V/m² that passed our other checks, our DFT code's and VASP's sizes differed by over a quarter at 17 of 48 sites of Ni and 12 of 44 of Ir, against 4% of all others.", "The gradients are those of the magnetic state, whose order, uneven filling of the orbitals or slight distortion can give a site a gradient or an asymmetry that the structure's symmetry forbids. Where it makes a site's atoms differ, the largest is given. An NQR line leaves out the hyperfine field of that order, which would split it.", "The remaining notes are on the crystal's structure and ground state.", "r²SCAN puts the magnetic metals Cr, Fe and Co too low in energy beside many of their compounds, so one that has been made can seem unstable, most of all where that element is among its competing phases.", "r²SCAN can give a metal moments that are too large, or that the real one lacks, and can choose the wrong order.", "r²SCAN's large moments on Cr made several metals' volumes over 5% too large in our tests."], "caution": "Some of these results are doubtful; see the notes after them.", "values": {"sites": {"Cr1": {"Vzz_1e21_V_per_m2": -1.24, "asymmetry": 0.0, "isotope": "53Cr", "quadrupole_coupling_size_MHz": 4.5, "highest_NQR_line_MHz": 2.25}, "Cr2": {"Vzz_1e21_V_per_m2": -1.99, "asymmetry": 0.0, "isotope": "53Cr", "quadrupole_coupling_size_MHz": 7.21, "highest_NQR_line_MHz": 3.6}, "Ni": {"Vzz_1e21_V_per_m2": -2.02, "asymmetry": 0.0, "isotope": "61Ni", "quadrupole_coupling_size_MHz": 7.9, "highest_NQR_line_MHz": 3.95}, "Sb1": {"Vzz_1e21_V_per_m2": 7.3, "asymmetry": 0.0, "Vzz_axis": "along c", "isotope": "121Sb", "quadrupole_coupling_size_MHz": 95.8, "highest_NQR_line_MHz": 28.8}, "Sb2": {"Vzz_1e21_V_per_m2": 6.45, "asymmetry": 0.0, "Vzz_axis": "along c", "isotope": "121Sb", "quadrupole_coupling_size_MHz": 84.6, "highest_NQR_line_MHz": 25.4}}}, "structure": {"cell": {"a": 4.108, "c": 10.985}, "sites": [["Cr", "1a", 0, 0, 0], ["Cr", "2c", 0, 0, 0.254], ["Ni", "1b", 0, 0, 0.5], ["Sb", "2d", "1/3", "2/3", 0.1265], ["Sb", "2d", "1/3", "2/3", 0.6109]], "relaxed_in": "r²SCAN", "starting_structure": "a calculated one from the Materials Project"}, "ground_state": {"method": "r²SCAN", "program": "our DFT code", "energy_above_hull_meV_per_atom": 23, "magnetic_order": "ferrimagnetic"}, "notes_on_the_results": {"notes": ["By Löwdin's projections, Sb1's p orbital along the axis of Vzz holds 1.21 electrons, and the two across it 1.26 each on average; Sb2's p orbital along the axis of Vzz holds 1.15 electrons, and the two across it 1.22 each on average. These counts move charge from anions to cations, so they compare only between sites with like neighbours, and to about 0.03 electron. In our tests an imbalance of under 0.2 electron followed the gradient poorly.", "At Cr1, Cr2 and Ni, a coarser mesh of k-points may change the gradient by up to a quarter, or by 0.04 × 10²¹ V/m² where it is small."]}, "run_times": {"this_property": ["Our DFT code, r²SCAN single point with electric field gradients, 2 runs (8 atoms, spin-polarised): 66 s (1,458 k-points) and 2.4 min (3,087 k-points) on 16 vCPUs (Intel Xeon).", "Our DFT code, r²SCAN single point (8 atoms, 576 k-points, spin-polarised): 24 s on 16 vCPUs (Intel Xeon).", "Together these used 63 vCPU-minutes."]}}